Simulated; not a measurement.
{"formula": "LuNi0.75Cr0.25O3", "space_group": "P2_1/c", "property": "random alloy", "of": {"alloy": "LuNi1-xCrxO3", "x": 0.25}, "method": {"name": "r²SCAN+U (U = 1 eV on Cr and 2.4 eV on Ni) on a special quasirandom cell of 80 atoms, at 0 K and without the entropy of mixing; the gap is HSE06's without spin–orbit coupling, from that cell's highest filled level to its lowest empty one", "program": "The DFT code, and icet 4.0 for the arrangement", "known_error": "In our tests on 44 magnetic insulators of 3d metals, HSE06 missed the measured gap, mostly an edge of absorption, by 0.7 eV on average, and was usually too wide."}, "notes": ["The gap is that of one small arrangement, whose outermost levels may lie on a few atoms, so it can differ in a larger cell.", "In our tests two codes' mixing energies differed by up to 1.3 meV per atom, which here would be 0.03 eV in the interaction parameter.", "HSE06 can hold up the moments of an open d shell, and open a false gap in a compound that is really a metal, or make a real gap far too wide.", "r²SCAN+U can choose the wrong magnetic order for an end member, or give one to a crystal that really has none.", "The cell holds only 4 Cr atoms, so it is a rough stand-in for a random alloy.", "The distances are means over each shared site's 6 nearest atoms.", "Cr is spread evenly over 2 kinds of site, though real atoms may prefer one.", "The formation energy is relative to hcp Lu (ferromagnetic in r²SCAN, unlike the real metal; the moments lower that metal by about 25 meV per Lu atom), Cr's fitted energy, Ni's fitted energy and O₂'s fitted energy."], "structure": {"cell": {"a": 5.111, "b": 5.532, "c": 8.998, "beta": 124.72}, "sites": [["Lu", "4e", 0.2277, 0.08, 0.7503], [{"Ni": 0.75, "Cr": 0.25}, "2a", 0, 0, 0], [{"Ni": 0.75, "Cr": 0.25}, "2d", 0.5, 0, 0.5], ["O", "4e", 0.1363, 0.1871, 0.4424], ["O", "4e", 0.2532, 0.6919, 0.4421], ["O", "4e", 0.3665, 0.0383, 0.2498]], "relaxed_in": "r²SCAN+U", "starting_structure": "one between the relaxed LuNiO3 and LuCrO3, both begun in the structure of LuNiO3, which is a measured one from the Crystallography Open Database"}, "values": {"band_gap_eV": 1.06, "mixing_energy_meV_per_atom": -0.1, "interaction_parameter_eV_per_shared_site": -0.002, "formation_energy_eV_per_atom": -2.66, "net_spin_moment_μB_per_atom": 0.3, "mean_sizes_of_spin_moments_in_atomic_spheres_μB": {"Cr": 1.74, "Ni": 1.3}, "density_g_per_cm3": 8.89, "volume_Å3_per_atom": 10.46, "volume_above_vegards_law_percent": 0.8, "mean_nearest_neighbour_distances_Å": {"Ni–O": 1.99, "Cr–O": 1.92}}, "ground_state": {"method": "r²SCAN+U", "program": "dft", "energy_above_hull_meV_per_atom": 30}, "notes_on_the_results": {"notes": ["Among measured and predicted phases the hull is of Lu2O3 (Ia-3), NiCrO4 (Cmcm) and NiO (Fm-3m), and lies 30 meV per atom below the end members in this structure, from which the mixing energy is taken.", "The cell's spins were started in the ferromagnetic order that was found for LuNiO3, with its ions' orbitals filled as in the end members. Another cell, which was started in LuCrO3's order, gave a mixing energy of 12.9 meV per atom, at x = 0.25. No other start was tried, so a lower state may exist, and a real alloy's spins may be disordered. The mixing energy is taken from each end member's own lowest state, which for LuCrO3 is antiferromagnetic.", "The structure is the supercell's average, in LuNiO3's symmetry, and the atoms lie up to 0.14 Å from its sites. A learned potential took the relaxation's first steps, and DFT finished it."]}, "run_times": {"this_property": ["r²SCAN+U single point, 21 runs (20 atoms): from 13 s (24 k-points, spin-polarised, light settings) to 46 s (48 k-points, spin-polarised) on 4 vCPUs (AMD EPYC), summing to 10 min.", "r²SCAN+U single point, 22 runs (spin-polarised): from 13 s (20 atoms, 96 k-points, light settings) to 87 s (40 atoms, 96 k-points) on 16 vCPUs (AMD EPYC), summing to 14 min.", "r²SCAN+U search for the lowest filling of the orbitals, 4 runs (20 atoms, 12 k-points, spin-polarised, light settings): 22 to 46 s each on 4 vCPUs (AMD EPYC), summing to 2.5 min.", "r²SCAN+U relaxation, 8 runs (spin-polarised): from 15 s (20 atoms, 54 k-points, 6 steps) to 3.6 min (40 atoms, 48 k-points, 12 steps) on 16 vCPUs (AMD EPYC), summing to 9.7 min.", "r²SCAN+U single point, 5 runs (spin-polarised, light settings): from 31 s (20 atoms, 96 k-points) to 2.2 min (40 atoms, 48 k-points) on 16 vCPUs (AMD EPYC), summing to 6.0 min.", "r²SCAN+U single point with band energies, 3 runs (20 atoms, 192 k-points, spin-polarised): from 26 s (bands at 15 k-points) to 43 s (bands at 201 k-points) on 16 vCPUs (AMD EPYC), summing to 1.8 min.", "The learned potential PET-OMat, first guess at the structure, which DFT may not use (20 atoms): 17 s on 4 vCPUs (Intel Xeon).", "r²SCAN+U single point, 10 runs (20 atoms): from 14 s (54 k-points, light settings) to 29 s (48 k-points, spin-polarised, light settings) on 4 vCPUs (AMD EPYC), summing to 4.0 min.", "r²SCAN+U single point, 18 runs (spin-polarised): from 10 s (20 atoms, 54 k-points, light settings) to 12 min (80 atoms, 48 k-points) on 16 vCPUs (AMD EPYC), summing to 25 min.", "r²SCAN+U relaxation, 6 runs (spin-polarised): from 16 s (20 atoms, 36 k-points, 5 steps) to 12 min (80 atoms, 3×3×3 k-mesh, 7 steps) on 16 vCPUs (AMD EPYC), summing to 24 min.", "r²SCAN+U single point with band energies, 5 runs (spin-polarised): from 35 s (20 atoms, 200 k-points, bands at 59 k-points) to 14 min (80 atoms, 48 k-points, bands at 63 k-points) on 16 vCPUs (AMD EPYC), summing to 38 min.", "The learned potential PET-OMat, relaxations of the shaken end members, with the choice of their supercell (80 atoms): 50 s on 4 vCPUs (AMD EPYC).", "icet and the learned potential PET-OMat, search for a special quasirandom structure, and its relaxation to start DFT from (80 atoms): 50 s on 4 vCPUs (Intel Xeon).", "r²SCAN+U relaxation, unconverged (80 atoms, 3×3×3 k-mesh, spin-polarised, 6 steps): 1.9 h on 16 vCPUs (AMD EPYC).", "HSE06 single point with band energies (80 atoms, 8 k-points, bands at 3 k-points, spin-polarised): 10 min on 32 vCPUs (Intel Xeon).", "Together these used 68 vCPU-hours.", "Its runs, timed or not, include those on its pure end members."]}}